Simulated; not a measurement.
{"fragment": "SiOCH(CH2N(CH3)2)(CH3)", "formula": "SiC5H12NO", "face": "NiSi₂(111)", "about": "Part of a network of reactions for the thermal atomic layer deposition of NiSi2 on itself. The slab was cut from the crystal at rev-vdW-DF2's lattice (a = 5.437 Å), and is 10.9 Å thick, with its lowest 50% of atoms held and Si outermost. In rev-vdW-DF2 it had the lowest surface energy of 18 endings of 9 low-index faces that aren't polar, each in its smallest cell, at chemical potentials midway between those of the film's equilibria with its two neighbouring solids. In rev-vdW-DF2's tests of this slab with Cl, CO and an adatom, a finer k-mesh than the energies' moved an energy of adsorption by up to 0.02 eV (2.5%), a wider cell (where the site was the same) by 0.009 eV (1.1%), and more held layers by 0.01 eV (1.2%), where the percentages are of those energies' mean size.", "method": "Plane-wave PAW DFT. rev-vdW-DF2 made the structures and vibrations, from starts that learned potentials proposed, and r²SCAN+rVV10, optB88-vdW and RPBE are single points on those structures. optB88-vdW is close kin to rev-vdW-DF2, so their agreement shows little, and RPBE has no dispersion, so it binds large fragments too weakly. A star marks what is adsorbed. Each fragment is alone in its cell on a clean face, where a film that grows is crowded and rough. Energies are electronic, with no zero-point energy unless they say so. The slab is Ni36Si72, with its lowest 54 atoms held, in a cell of 1.15 nm² by 30 Å, with a dipole correction. Its k-mesh is 2×2 shifted for structures and 3×3 shifted for energies, which are extrapolated from a Gaussian smearing of 0.2 eV. Each energy had a search for lower electronic states. rev-vdW-DF2's also tested for a magnet, and the other methods have spin only where it found one. Free molecules and solids were relaxed in rev-vdW-DF2 too, in cells and meshes of their own, and each method has one cutoff for them and the slab. Atoms count as bonded within 1.22 times the sum of their covalent radii plus 0.1 Å, and hollows of different stacking aren't told apart. Wavenumbers are with the slab held still, so by the reduced mass the stretch of a bond to one of its atoms is too low, by up to about half where that atom is much the lighter.", "search": "The learned potential PET-MAD relaxed 112 starts, which were made by docking it at random sites. It then tried 96 changes to the lowest. Another learned potential relaxed 144 more starts. DFT relaxed 5 of the proposed structures.", "known_errors": ["Against 9 binding energies of H, O and small molecules on Ru, Rh and Ir, derived from measurements, the mean absolute error was 0.33 eV (29% of the mean size) in rev-vdW-DF2, 0.49 (43%) in r²SCAN+rVV10, 0.33 (29%) in optB88-vdW and 0.29 (25%) in RPBE. In rev-vdW-DF2, all of them were too strong. RPBE's error is mostly that of NH₃ and two alkanes, which it binds too weakly or not at all. In rev-vdW-DF2, 7 differences between them of over 0.2 eV (0.61 on average) were 25% off, and 100% had the right sign. So rev-vdW-DF2 missed our pass mark (0.2 eV and 25%, with differences under 50% off and 85% right in sign). Trends between faces are barely tested. No measured case had a halogen, a precursor or a large ligand, or was on Mo or a compound.", "A random 75 early fragments were searched again, about three times as hard and from another seed. In rev-vdW-DF2 that found a state over 0.1 eV lower (3% of a mean formation energy) in 6 of them, by at most 0.8 eV. The larger ones among them had had about 50 to 65 starts on PET-MAD, where later ones have 112."], "first_starts_that_became_something_else_on_PET-MAD": {"cyclo[CH(CH3)CH2N(CH3)2SiO]*": 13, "dmap* + Si*": 8}, "formation_energy_eV": {"reaction": "5 CH4(g) + NH3(g) + H2O(g) + SiH4(g) → SiOCH(CH2N(CH3)2)(CH3)* + 8.5 H2(g)", "rev-vdW-DF2": 3.09, "r²SCAN+rVV10": 3.62, "optB88-vdW": 3.01, "RPBE": 5.85, "range": "2.84 eV, 73% of their mean size (0.61 eV without RPBE)", "signs": "agree"}, "in_rev-vdW-DF2": {"bonded": "N to 1 Si; O to 1 Si; Si to 1 Ni and 2 Si", "bonds_to_the_slab_Å": {"N10–Si(s)": [2.15], "O19–Si(s)": [1.81], "Si20–Ni(s)": [2.46], "Si20–Si(s)": [2.46, 2.53]}, "own_bonds_Å": {"C1–C5": 1.52, "C5–C7": 1.54, "C7–N10": 1.5, "N10–C11": 1.49, "N10–C15": 1.48, "C5–O19": 1.47, "O19–Si20": 1.98}, "bader_charge_e": -0.4, "bader_charges_e": {"C1": 0.03, "C5": 0.42, "C7": 0.27, "N10": -1.06, "C11": 0.27, "C15": 0.27, "O19": -1.38, "Si20": 0.47}, "work_function_eV": {"clean": 4.74, "with_it": 3.34}, "d_band_centre_of_the_bonded_atoms_when_clean_eV": -2.67, "largest_move_of_a_slab_atom_Å": 0.14, "poses_and_their_eV_above_it_on_the_structures_mesh": [["N to 1 Si; O to 1 Si; Si to 1 Ni and 2 Si", 0.0], ["N to 1 Si; Si to 1 Ni and 2 Si", 0.1], ["N to 1 Si; Si to 1 Ni and 2 Si", 0.12], ["N to 1 Si; O to 1 Si; Si to 1 Ni and 2 Si", 0.13], ["N to 1 Si; O to 1 Si; Si to 1 Ni and 2 Si", 0.18]], "structure_Å": "C1 0.00 0.00 3.91; H2 -0.11 -1.07 3.71; H3 -0.95 0.38 4.31; H4 0.78 0.14 4.67; C5 0.38 0.72 2.63; H6 1.32 0.32 2.22; C7 0.48 2.25 2.82; H8 0.50 2.46 3.90; H9 -0.42 2.74 2.41; N10 1.67 2.95 2.23; C11 1.60 4.37 2.68; H12 1.67 4.41 3.78; H13 2.43 4.93 2.24; H14 0.65 4.81 2.35; C15 2.94 2.36 2.72; H16 2.94 2.33 3.82; H17 3.77 2.99 2.37; H18 3.07 1.35 2.31; O19 -0.63 0.40 1.61; Si20 -2.46 1.14 1.56; Si(s) 1.71 3.04 0.08; Si(s) -0.21 -0.17 -0.05; Ni(s) -2.14 0.88 -0.86; Si(s) -3.99 -0.24 0.10; Si(s) -2.12 3.08 0.07"}, "run_times": ["a search for a fragment's poses with the learned potential PET-MAD (128 atoms): 1,270 s on 16 vCPUs (AMD EPYC).", "relaxations with a learned potential, and not DFT (128 atoms): 27 s on one shared H100.", "rev-vdW-DF2 relaxation of a slab, 6 runs (108 to 128 atoms): 33 to 422 s each on 16 vCPUs (AMD EPYC, Intel Xeon).", "rev-vdW-DF2 single point on a slab, with a search for lower electronic states, 3 runs (108 to 128 atoms): 26 to 335 s each on 16 vCPUs (AMD EPYC).", "r²SCAN+rVV10 single point on a slab, with a search for lower electronic states, 2 runs (108 to 128 atoms): 154 to 195 s each on 16 vCPUs (AMD EPYC).", "optB88-vdW single point on a slab, with a search for lower electronic states, 2 runs (108 to 128 atoms): 47 to 63 s each on 16 vCPUs (AMD EPYC).", "RPBE single point on a slab, with a search for lower electronic states, 2 runs (108 to 128 atoms): 34 to 50 s each on 16 vCPUs (AMD EPYC).", "rev-vdW-DF2 force constants of an adsorbate by finite differences in the DFT code, 4 runs (128 atoms): 512 to 703 s each on 16 vCPUs (AMD EPYC)."]}